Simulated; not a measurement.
{"formula": "SrMg2Au", "space_group": "Cmcm", "property": "surface energy and work function", "of": {"face": "(0 1 0)", "termination": "Sr, with 2 Mg at 1.27 Å beneath it as cut"}, "method": {"name": "r²SCAN on a slab", "program": "dft", "known_error": "In our r²SCAN tests, work functions were 0.2 eV too low on average and up to 0.7 (37 faces of 16 crystals), and five elements' mean surface energies within 21% of measurement; compounds' are untested."}, "notes": ["The surface stress is rough: in our test on one face of a metal, it went from 0.8 to 1.9 N/m with the mesh and the thickness.", "The cut breaks 21.6 Sr–Mg (3.67 Å) and 5.4 Sr–Au (3.19 Å) bonds per nm², for the two new faces together.", "The slab is bare and stoichiometric. A learned potential (PET-OMat) chose its cut and starting positions, from which r²SCAN relaxed it. A reconstruction may have been missed, and no other thickness was tried.", "The values leave out spin–orbit coupling."], "structure": {"cell": {"a": 4.43, "b": 11.314, "c": 8.362}, "sites": [["Sr", "4c", 0, 0.0523, 0.25], ["Mg", "8f", 0, 0.3355, 0.0589], ["Au", "4c", 0, 0.7701, 0.25]], "relaxed_in": "r²SCAN", "starting_structure": "a calculated one from the Materials Cloud three-dimensional crystals database, as copied in the data set Massive Atomic Diversity", "slab": {"atoms": 24, "thickness_A": 17.0, "surface_cell": {"a": 4.43, "b": 8.36, "gamma": 90.0}}}, "values": {"surface_energy_J_per_m2": 0.61, "work_function_eV": 2.48, "tensile_surface_stress_averaged_over_directions_N_per_m": 0.3, "outer_atoms_move_out_from_slab_middle_A": {"Sr": -0.06}}, "ground_state": {"method": "r²SCAN", "program": "dft", "energy_above_hull_meV_per_atom": 0, "magnetic_order": "none"}, "run_times": {"this_property": ["The learned potential PET-OMat, first guess at the structure, which DFT may not use (8 atoms): 8 s on 4 vCPUs (Intel Xeon).", "The learned potential PET-OMat, screening and relaxations of candidate slabs, 3 runs (at most 112 atoms): from 24 s (1 face) to 3.0 min (13 faces) on 16 vCPUs, summing to 3.9 min.", "r²SCAN relaxation in a fixed cell, 3 runs (cell with vacuum): from 21 s (16 atoms, 81 k-points, 3 steps) to 65 s (40 atoms, 20 k-points, 4 steps) on 16 vCPUs (AMD EPYC), summing to 1.9 min.", "r²SCAN single point, 6 runs: from 13 s (8 atoms, 1,050 k-points) to 55 s (40 atoms, 35 k-points, cell with vacuum) on 16 vCPUs (AMD EPYC), summing to 2.7 min.", "Together these used 2.3 vCPU-hours.", "These runs were for 3 cuts of its faces together."]}}